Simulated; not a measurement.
{"formula": "ZnInGaTeSe3", "space_group": "P1", "property": "infrared spectrum", "method": {"name": "r²SCAN+rVV10, from the harmonic vibrations at Γ and the Born charges, with the response to a field in r²SCAN", "program": "dft", "known_error": "In our tests of r²SCAN on 200 measured infrared and Raman lines of 41 crystals, half of the frequencies were within 1.6% and nine in ten within 7%, soft ones worst, but no intensity was compared with a measurement."}, "notes": ["By symmetry, the optical modes are 18A, seen in both Raman and infrared spectra.", "Only a few kinds of bond are examined in naming a mode's motion, so it may also stretch others.", "The lines are at their harmonic, transverse frequencies. Stability away from Γ wasn't calculated. Intensities are areas, averaged over directions and for a mole of the formula as it's written. A relative one has the largest as 100. Only the main shares of the kinetic energy are given.", "The values leave out spin–orbit coupling.", "The remaining notes are on the crystal's structure and ground state.", "The gap in r²SCAN+rVV10 is typically 20 to 30% too narrow, by our tests.", "With spin–orbit coupling a gap in r²SCAN+rVV10 is usually too narrow, so it needn't be nearer the real one than the gap without."], "structure": {"cell": {"a": 5.818, "b": 5.825, "c": 6.868, "alpha": 113.88, "beta": 113.8, "gamma": 91.31}, "sites": [["Zn", "1a", 0, 0, 0], ["In", "1a", 0.4862, 0.5177, 0.0031], ["Ga", "1a", 0.2585, 0.7765, 0.5142], ["Te", "1a", 0.8811, 0.3746, 0.2923], ["Se", "1a", 0.0983, 0.1192, 0.7326], ["Se", "1a", 0.3786, 0.9176, 0.2747], ["Se", "1a", 0.6223, 0.636, 0.7316]], "relaxed_in": "r²SCAN+rVV10", "starting_structure": "a calculated one from the Open Quantum Materials Database"}, "values": {"infrared_active_lines": 18, "strongest_line_cm-1": 203, "its_intensity_km_per_mol": 280, "total_intensity_km_per_mol": 1249, "highest_polar_longitudinal_frequency_cm-1": 256, "lines": [{"frequency_cm-1": 64, "symmetry": "A", "relative_intensity": 2, "raman_active": true, "kinetic_energy": "Te 32%, Se 28%, In 23%"}, {"frequency_cm-1": 71, "symmetry": "A", "relative_intensity": 5, "raman_active": true, "kinetic_energy": "Se 53%, In 23%"}, {"frequency_cm-1": 75, "symmetry": "A", "relative_intensity": 2, "raman_active": true, "kinetic_energy": "In 33%, Zn 25%, Se 21%"}, {"frequency_cm-1": 85, "symmetry": "A", "relative_intensity": 0, "raman_active": true, "kinetic_energy": "Te 29%, Zn 22%, Se 21%"}, {"frequency_cm-1": 90, "symmetry": "A", "relative_intensity": 0, "raman_active": true, "kinetic_energy": "Se 41%, Zn 28%, In 18%"}, {"frequency_cm-1": 112, "symmetry": "A", "relative_intensity": 9, "raman_active": true, "kinetic_energy": "Se 48%, Ga 29%, Te 21%"}, {"frequency_cm-1": 130, "symmetry": "A", "relative_intensity": 2, "raman_active": true, "kinetic_energy": "Se 83%"}, {"frequency_cm-1": 163, "symmetry": "A", "relative_intensity": 10, "raman_active": true, "kinetic_energy": "Te 47%, Se 37%"}, {"frequency_cm-1": 173, "symmetry": "A", "relative_intensity": 9, "raman_active": true, "kinetic_energy": "Te 39%, Zn 28%, In 16%"}, {"frequency_cm-1": 184, "symmetry": "A", "relative_intensity": 22, "raman_active": true, "kinetic_energy": "Se 55%, Zn 27%", "motion": "stretches Zn–Se"}, {"frequency_cm-1": 190, "symmetry": "A", "relative_intensity": 5, "raman_active": true, "kinetic_energy": "Se 45%, Zn 38%", "motion": "stretches Zn–Se"}, {"frequency_cm-1": 195, "symmetry": "A", "relative_intensity": 59, "raman_active": true, "kinetic_energy": "Se 60%, In 25%"}, {"frequency_cm-1": 203, "symmetry": "A", "relative_intensity": 100, "raman_active": true, "kinetic_energy": "Se 39%, Zn 34%, In 25%"}, {"frequency_cm-1": 204, "symmetry": "A", "relative_intensity": 68, "raman_active": true, "kinetic_energy": "Se 64%, In 27%"}, {"frequency_cm-1": 208, "symmetry": "A", "relative_intensity": 42, "raman_active": true, "kinetic_energy": "Ga 50%, Se 31%"}, {"frequency_cm-1": 221, "symmetry": "A", "relative_intensity": 9, "raman_active": true, "kinetic_energy": "Se 65%, Zn 16%", "motion": "stretches Zn–Se"}, {"frequency_cm-1": 237, "symmetry": "A", "relative_intensity": 51, "raman_active": true, "kinetic_energy": "Ga 60%, Se 36%", "motion": "stretches Ga–Se"}, {"frequency_cm-1": 241, "symmetry": "A", "relative_intensity": 50, "raman_active": true, "kinetic_energy": "Ga 59%, Se 41%", "motion": "stretches Ga–Se"}]}, "ground_state": {"method": "r²SCAN+rVV10", "program": "dft", "energy_above_hull_meV_per_atom": 19, "magnetic_order": "none"}, "notes_on_the_results": {"notes": ["The Born charges, as means over directions and each element's atoms, are 2.10 for Zn, 2.83 for In, 2.59 for Ga, −1.46 for Te and −2.02 for Se. A line's dipole needn't follow from the mean Born charges, since their principal values run from −1.90 to −0.63 for Te and from −2.61 to −1.09 for Se."]}, "run_times": {"this_property": ["r²SCAN+rVV10 finite-difference Γ-point phonons with their ground state (7 atoms, 96 k-points): 1.9 min on 16 vCPUs (AMD EPYC).", "r²SCAN DFPT permittivity and Born charges with their ground state (7 atoms, 96 k-points, 294-point k-mesh for the density and further k-points of its own for the field's response): 1.9 min on 16 vCPUs (AMD EPYC).", "Together these used 61 vCPU-minutes."]}}